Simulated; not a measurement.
{"material": "amorphous SiO₂/largely crystalline HfO₂ with an oxide layer of 75% Ti and 25% In", "family": "dipole layers between amorphous silica and largely crystalline hafnia", "design": {"dopant": "In", "codopant": "Ti", "share": 75}, "added_cations_1e14_per_cm2": {"In": 1.81, "Ti": 5.44}, "method": "Learned potentials made this structure. NEP89 quenched the two films, and PET-MAD relaxed them, and then, with every mass set to 25 u, melted the middle of the stack at 5000 K, held it at 3200 K for 4.5 ps, cooled it to 1400 K in 9 ps and then to 100 K, and relaxed it. r²SCAN at 500 eV (PAW, Γ point, dipole correction) then relaxed it for up to 12 steps, towards 0.12 eV/Å. Atoms tagged 0 stayed where the potentials put them, and those tagged 2 moved as one body. The undoped stacks' and crystalline oxides' values were calculated beforehand in the DFT code, with the same PAW files. A threshold shift is the vacuum step of a blank, which is the same stack with a layer of HfO₂, less this stack's.", "check_against_measurements": "This method missed its check: for six elements, differences between mean shifts were 0.32 V off, where 0.25 was allowed and predicting no change gives 0.44. That supports a large change's direction, and not its size. The other quantities are unchecked. No measured shift was compared for In. Measured with Ti alone, in other stacks: about +0.25 V for 1 nm of its oxide (Maeng et al., Applied Physics Letters 96, 082905, 2010).", "limits": "There is no silicon channel, gate metal or fixed charge, and the layer was put at the interface by hand. The potentials have no explicit long-range electrostatics. PET-MAD's energies favour large dipoles more than r²SCAN's do, so it probably exaggerates differences between layers. The slab's free faces can set its gap. The melt's height is fixed by an assumed volume for each oxide, which the added thickness mostly repeats.", "note": "This is one small glass. Its step scatters from glass to glass by 0.6 to 1.2 V, depending on the layer, so only the mean of many is a prediction. A state's shares are as the DFT code divides it among the atoms, and another division would give other shares.", "zero_of_the_shifts": "The blank only adds HfO₂ to HfO₂, which should shift nothing, yet its vacuum step lies 0.26 ± 0.05 V from that of the stack with no layer, for an unknown cause. So the zero of these shifts is unsure by about that much, and those from the blank were mostly more negative than the measured ones. This layer's mean shift is negative from the blank and positive from the stack with no layer, so the calculation doesn't show which way it moves a threshold.", "threshold_shift_of_all_cells_V": {"mean": -0.133, "standard_error": 0.06, "cells": 127, "mean_from_the_stack_with_no_layer": 0.128}, "r2SCAN": {"vacuum_step_hafnia_less_silica_eV": -1.005, "slab_gap_eV": 3.01, "highest_filled_state_shares": {"Si": 0.0, "O": 0.96, "Hf": 0.04, "Ti": 0.0, "In": 0.0}, "lowest_empty_state_shares": {"Si": 0.01, "O": 0.19, "Hf": 0.02, "Ti": 0.78, "In": 0.0}, "threshold_shift_V": -0.774, "largest_force_left_eV_per_angstrom": 0.087, "dopants": {"In": {"effective_coordination_number": 5.57, "oxygen_bond_angstrom": 2.158, "share_of_its_oxygens_on_Si": 0.08, "share_of_its_oxygens_on_Hf": 0.83}, "Ti": {"effective_coordination_number": 4.05, "oxygen_bond_angstrom": 1.85, "share_of_its_oxygens_on_Si": 0.45, "share_of_its_oxygens_on_Hf": 0.45}}, "Si_O_Si_bridges": 42, "oxygens_on_one_Si": 12, "O_O_bonds": 0}, "structure_from_the_learned_potentials": {"cell_angstrom": [10.5, 10.5, 29.0], "elements": "Si O O Si O O O O O O O O O O Si O O O O Si O Si O Si O O O Si O O Si O Si Si O O O O O Si O O Si Si Si Si Si O O O O O O Si Si O O O Si Si Si Si O O O O O O Si Si O O O O O Hf O O Hf Hf O O O Hf Hf O Hf O Hf O O Hf O O O O O O O O O O Hf Hf O Hf O Hf Hf Hf O O Hf O O O O O O O O Hf O O O O O O Hf O O Hf O Hf Hf O Hf O Hf Hf Hf O O O O Ti Ti Ti O O O O In Ti O O In O O O Ti O O O O Ti O", "tags": "01100000110010110111111101010010011001101110101111100110110000110000011012222112121222122211122222122121112111112111221112112121122211112221212211111111111111111111111", "positions_angstrom": [[5.218, 5.362, 8.133], [2.702, 10.495, 13.462], [8.634, 3.65, 9.502], [4.324, 3.213, 6.244], [1.137, 1.319, 6.06], [6.629, 0.207, 6.262], [0.399, 10.289, 8.214], [4.559, 6.758, 7.574], [2.782, 3.739, 10.2], [0.377, 10.394, 11.74], [2.836, 3.386, 5.602], [2.194, 7.564, 6.79], [1.008, 8.508, 10.097], [7.838, 1.337, 8.38], [1.416, 3.297, 9.448], [9.011, 6.244, 10.158], [4.456, 1.588, 6.373], [8.98, 8.864, 9.869], [4.784, 1.243, 13.248], [9.347, 2.27, 13.979], [5.537, 5.209, 9.724], [4.38, 9.85, 9.608], [3.664, 0.307, 10.772], [7.538, 4.758, 13.4], [0.028, 6.51, 5.642], [6.158, 4.968, 14.214], [10.154, 7.907, 7.795], [0.793, 8.795, 11.693], [5.563, 3.87, 5.368], [4.366, 4.037, 7.667], [10.286, 1.337, 11.298], [4.326, 9.26, 6.422], [7.028, 4.199, 6.07], [9.497, 4.99, 9.269], [9.945, 7.939, 12.129], [3.38, 8.829, 8.786], [7.637, 2.713, 6.278], [5.354, 8.924, 10.473], [6.837, 10.09, 15.743], [1.472, 2.885, 6.339], [4.735, 3.826, 11.869], [9.3, 9.148, 15.286], [8.411, 10.465, 15.639], [0.607, 7.782, 6.472], [3.136, 3.64, 11.75], [0.201, 0.11, 6.593], [8.799, 7.642, 10.969], [7.175, 4.604, 11.813], [10.199, 2.308, 12.593], [8.277, 3.45, 13.982], [7.419, 7.689, 11.769], [1.792, 2.91, 7.93], [9.182, 0.542, 6.281], [5.985, 4.103, 10.853], [7.908, 2.222, 9.714], [9.522, 5.233, 7.691], [6.418, 2.665, 10.211], [0.721, 2.028, 10.172], [10.381, 8.952, 9.027], [7.81, 1.194, 6.778], [5.103, 0.162, 6.814], [3.623, 8.076, 7.361], [0.519, 4.619, 9.653], [8.752, 1.301, 10.753], [5.194, 0.178, 8.422], [0.514, 9.245, 5.758], [6.644, 5.122, 7.365], [0.252, 3.848, 5.866], [9.777, 5.136, 6.104], [3.517, 0.821, 12.322], [8.546, 0.931, 14.342], [8.309, 4.967, 5.382], [7.838, 1.716, 19.469], [5.576, 8.473, 21.807], [5.577, 5.754, 21.623], [2.079, 7.008, 23.204], [2.078, 5.755, 21.623], [8.981, 0.64, 17.022], [8.691, 7.173, 19.679], [5.574, 1.753, 23.196], [7.504, 9.384, 19.98], [3.824, 0.46, 23.561], [3.927, 9.609, 20.03], [7.325, 9.591, 22.093], [0.326, 4.346, 22.11], [2.073, 3.228, 21.814], [3.488, 7.027, 17.369], [7.323, 2.9, 23.63], [9.073, 1.753, 23.199], [9.076, 3.231, 21.818], [9.373, 8.538, 18.374], [9.033, 3.503, 19.287], [10.409, 1.794, 19.086], [7.325, 8.155, 23.626], [2.069, 0.504, 21.609], [9.08, 5.759, 21.629], [9.073, 0.506, 21.61], [2.078, 8.475, 21.806], [1.546, 6.426, 17.442], [0.324, 2.9, 23.632], [5.574, 0.502, 21.609], [0.82, 4.754, 15.087], [3.826, 4.343, 22.103], [3.834, 3.157, 17.078], [0.274, 4.182, 20.062], [5.394, 5.195, 19.319], [3.827, 8.156, 23.625], [0.107, 5.178, 16.987], [4.313, 5.513, 13.946], [0.449, 1.882, 16.998], [5.289, 8.169, 17.202], [5.407, 3.123, 18.493], [5.577, 7.007, 23.205], [9.493, 3.441, 17.325], [5.733, 0.071, 18.425], [7.272, 4.346, 19.994], [7.323, 0.458, 23.566], [3.829, 5.712, 23.578], [4.31, 6.98, 19.232], [0.944, 0.032, 17.475], [3.995, 9.773, 15.552], [3.827, 9.591, 22.089], [6.824, 6.917, 19.28], [3.744, 4.3, 20.054], [7.327, 5.712, 23.583], [9.652, 6.695, 16.075], [9.077, 8.478, 21.815], [0.374, 9.776, 20.018], [9.178, 0.073, 19.142], [5.576, 3.227, 21.811], [0.334, 5.712, 23.586], [2.073, 1.753, 23.197], [0.089, 2.345, 15.025], [5.872, 1.541, 19.569], [5.588, 8.678, 19.173], [3.868, 7.08, 15.13], [0.328, 9.593, 22.091], [0.321, 0.458, 23.566], [9.079, 7.01, 23.211], [2.189, 10.265, 19.18], [7.326, 4.345, 22.108], [1.654, 3.577, 17.508], [3.824, 2.901, 23.626], [0.331, 8.156, 23.625], [5.161, 8.823, 13.53], [5.694, 8.747, 15.458], [2.868, 8.695, 14.174], [1.816, 3.505, 14.472], [2.476, 8.683, 18.031], [3.051, 1.629, 18.729], [2.602, 2.21, 12.309], [1.529, 8.483, 15.197], [0.472, 8.463, 16.958], [3.988, 0.982, 14.961], [5.0, 1.959, 16.042], [3.433, 4.126, 15.211], [1.992, 3.197, 19.618], [4.393, 5.146, 17.455], [2.431, 1.922, 15.668], [9.329, 5.661, 18.629], [5.636, 7.99, 12.002], [2.053, 8.262, 12.518], [8.615, 5.946, 13.554], [7.042, 7.505, 15.11], [4.649, 6.524, 12.253], [8.748, 7.378, 14.689], [2.535, 4.612, 12.911]]}, "structure_after_r2SCAN": {"cell_angstrom": [10.5, 10.5, 29.0], "elements": "Si O O Si O O O O O O O O O O Si O O O O Si O Si O Si O O O Si O O Si O Si Si O O O O O Si O O Si Si Si Si Si O O O O O O Si Si O O O Si Si Si Si O O O O O O Si Si O O O O O Hf O O Hf Hf O O O Hf Hf O Hf O Hf O O Hf O O O O O O O O O O Hf Hf O Hf O Hf Hf Hf O O Hf O O O O O O O O Hf O O O O O O Hf O O Hf O Hf Hf O Hf O Hf Hf Hf O O O O Ti Ti Ti O O O O In Ti O O In O O O Ti O O O O Ti O", "tags": "01100000110010110111111101010010011001101110101111100110110000110000011012222112121222122211122222122121112111112111221112112121122211112221212211111111111111111111111", "positions_angstrom": [[5.218, 5.362, 8.133], [2.82, 10.515, 13.416], [8.703, 3.634, 9.493], [4.324, 3.213, 6.244], [1.137, 1.319, 6.06], [6.629, 0.207, 6.262], [0.399, 10.289, 8.214], [4.559, 6.758, 7.574], [2.871, 3.745, 10.159], [0.466, 10.404, 11.714], [2.836, 3.386, 5.602], [2.194, 7.564, 6.79], [1.031, 8.492, 10.063], [7.838, 1.337, 8.38], [1.481, 3.304, 9.446], [9.103, 6.237, 10.169], [4.456, 1.588, 6.373], [9.009, 8.86, 9.899], [4.92, 1.246, 13.139], [9.508, 2.301, 13.905], [5.579, 5.204, 9.714], [4.407, 9.832, 9.586], [3.705, 0.291, 10.737], [7.711, 4.775, 13.336], [0.028, 6.51, 5.642], [6.343, 5.042, 14.153], [10.154, 7.907, 7.795], [0.891, 8.812, 11.658], [5.563, 3.87, 5.368], [4.366, 4.037, 7.667], [10.371, 1.338, 11.254], [4.326, 9.26, 6.422], [7.028, 4.199, 6.07], [9.558, 4.981, 9.268], [10.054, 7.953, 12.14], [3.38, 8.829, 8.786], [7.637, 2.713, 6.278], [5.432, 8.91, 10.394], [7.068, 10.109, 15.641], [1.472, 2.885, 6.339], [4.833, 3.863, 11.872], [9.54, 9.157, 15.184], [8.646, 10.469, 15.525], [0.607, 7.782, 6.472], [3.236, 3.671, 11.704], [0.201, 0.11, 6.593], [8.897, 7.625, 10.991], [7.29, 4.62, 11.76], [10.316, 2.365, 12.5], [8.398, 3.442, 13.932], [7.523, 7.657, 11.794], [1.792, 2.91, 7.93], [9.182, 0.542, 6.281], [6.077, 4.114, 10.837], [7.965, 2.213, 9.711], [9.522, 5.233, 7.691], [6.481, 2.662, 10.22], [0.824, 2.009, 10.14], [10.381, 8.952, 9.027], [7.81, 1.194, 6.778], [5.103, 0.162, 6.814], [3.623, 8.076, 7.361], [0.584, 4.623, 9.649], [8.834, 1.285, 10.721], [5.194, 0.178, 8.422], [0.514, 9.245, 5.758], [6.644, 5.122, 7.365], [0.252, 3.848, 5.866], [9.777, 5.136, 6.104], [3.615, 0.838, 12.269], [8.766, 0.922, 14.218], [8.309, 4.967, 5.382], [8.115, 1.724, 19.336], [5.857, 8.497, 21.667], [5.858, 5.778, 21.482], [2.36, 7.032, 23.064], [2.359, 5.779, 21.482], [9.223, 0.665, 16.891], [8.943, 7.212, 19.565], [5.855, 1.777, 23.056], [7.796, 9.377, 19.841], [4.105, 0.484, 23.42], [4.193, 9.629, 19.894], [7.606, 9.615, 21.952], [0.607, 4.37, 21.97], [2.354, 3.252, 21.674], [3.735, 7.05, 17.251], [7.603, 2.924, 23.49], [9.354, 1.777, 23.058], [9.356, 3.255, 21.677], [9.631, 8.552, 18.238], [9.295, 3.516, 19.169], [10.677, 1.818, 18.963], [7.606, 8.179, 23.486], [2.35, 0.529, 21.469], [9.361, 5.783, 21.488], [9.353, 0.53, 21.469], [2.359, 8.499, 21.666], [1.786, 6.47, 17.327], [0.604, 2.924, 23.491], [5.855, 0.526, 21.468], [1.018, 4.805, 14.994], [4.106, 4.367, 21.962], [4.085, 3.176, 16.963], [0.544, 4.217, 19.916], [5.673, 5.217, 19.158], [4.108, 8.181, 23.485], [0.334, 5.226, 16.906], [4.488, 5.51, 13.858], [0.706, 1.902, 16.878], [5.54, 8.194, 17.073], [5.685, 3.141, 18.331], [5.857, 7.031, 23.065], [9.763, 3.463, 17.216], [6.006, 0.106, 18.333], [7.53, 4.354, 19.857], [7.603, 0.482, 23.425], [4.11, 5.736, 23.437], [4.575, 7.0, 19.098], [1.147, 0.039, 17.382], [4.198, 9.776, 15.448], [4.108, 9.615, 21.948], [7.087, 6.934, 19.132], [4.035, 4.306, 19.912], [7.608, 5.736, 23.442], [9.859, 6.704, 15.954], [9.358, 8.502, 21.674], [0.65, 9.786, 19.885], [9.46, 0.089, 18.996], [5.857, 3.251, 21.671], [0.615, 5.736, 23.446], [2.353, 1.777, 23.057], [0.276, 2.382, 14.921], [6.155, 1.593, 19.45], [5.856, 8.702, 19.044], [4.078, 7.091, 15.025], [0.608, 9.617, 21.95], [0.602, 0.482, 23.426], [9.36, 7.034, 23.071], [2.459, 10.286, 19.05], [7.606, 4.369, 21.968], [1.909, 3.625, 17.382], [4.104, 2.925, 23.486], [0.612, 8.18, 23.484], [5.305, 8.855, 13.427], [5.931, 8.763, 15.34], [3.066, 8.698, 14.058], [1.981, 3.536, 14.393], [2.756, 8.73, 17.877], [3.293, 1.657, 18.573], [2.723, 2.239, 12.277], [1.733, 8.451, 15.074], [0.716, 8.484, 16.846], [4.168, 0.989, 14.875], [5.22, 1.977, 15.905], [3.633, 4.11, 15.087], [2.264, 3.241, 19.48], [4.64, 5.168, 17.31], [2.62, 1.924, 15.592], [9.567, 5.697, 18.518], [5.74, 7.988, 11.924], [2.202, 8.304, 12.413], [8.838, 5.914, 13.45], [7.287, 7.561, 14.932], [4.72, 6.551, 12.172], [9.003, 7.394, 14.541], [2.631, 4.659, 12.837]]}, "run_times": ["melt and quench of 2 cells with the learned potential PET-MAD, 64 runs (167 atoms): 2,274 to 6,223 s each on 4 vCPUs (AMD EPYC, Intel Xeon).", "r²SCAN relaxation, 128 runs (167 atoms): 106 to 886 s each on 16 vCPUs (AMD EPYC, Intel Xeon).", "HSE06 single point, 4 runs (167 atoms): 436 to 831 s each on 16 vCPUs (AMD EPYC, Intel Xeon)."]}